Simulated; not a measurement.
{"formula": "Na3Pb2US6", "space_group": "C2/m", "property": "relaxed structure and formation energy", "method": {"name": "r²SCAN", "program": "dft", "known_error": "On compounds of Pa to Cm in our tests, with or without rVV10, it missed over 50 measured formation enthalpies by 0.07 to 0.08 eV per atom and 147 volumes by 2.2% on average. Its competing phases and elements may have used any of our builds. Put on one zero, their energies agreed within 0.13 meV per atom in nine of ten, but about one magnetic run in fifty ended in another state."}, "notes": ["A learned potential took the relaxation's first steps, and DFT finished it. No distortion of lower symmetry was looked for, except any that an order of spins or orbitals brings, so the crystal may be unstable against one.", "The values with spin–orbit coupling rest on a further run, with no atom moved and the spins started along c. All the others leave it out. With Pa to Cm we haven't tested the coupling's effect on the formation energy against measurement, and it can differ much between functionals and between programs.", "The hull is built from a list of measured and predicted phases of these elements, in the same method. Most of those were relaxed by a learned potential and then loosely by DFT, which in a few left the potential's cell as it was.", "In our tests the cohesive energies of Th to Cm missed by up to 1 eV per atom.", "Without spin–orbit coupling, which lowers free atoms of Tl, Pb, Bi and Po, the cohesive energy is too high.", "A label such as Na1 counts that element's sites, in the structure's order.", "The formation energy is relative to bcc Na, fcc Pb, α-U and orthorhombic S₈.", "Our list of phases has no other structure of this formula, so none was compared.", "A partly filled 5f shell has several states in r²SCAN, and a calculation can end in one that is up to 0.1 eV per atom above the lowest, with another gap and another ranking of the magnetic orders.", "The moments on uranium are the spins alone, without the orbital moment, which opposes the spin and is usually as large or larger. The real moments on uranium, and their order, may be quite different, or they may vanish.", "Uranium has no stable isotope, so this crystal is radioactive.", "Its gap is called direct or indirect in the zone of the magnetic cell, which is twice as large as the crystal's primitive cell and folds its bands. r²SCAN puts the filled 5f levels of uranium too high and the empty ones too low, so the real gap may be much wider than r²SCAN's.", "With spin–orbit coupling a gap in r²SCAN is usually too narrow, so it needn't be nearer the real one than the gap without.", "r²SCAN can choose the wrong magnetic order, or give one to a crystal that really has none."], "values": {"formation_energy_eV_per_atom": -1.301, "energy_above_hull_meV_per_atom": 0, "cohesive_energy_eV_per_atom": 3.97, "band_gap_eV": 1.58, "gap_is_direct": true, "least_direct_gap_eV": 1.58, "density_g_per_cm3": 5.19, "volume_Å3_per_atom": 24.38, "magnetic_order": "antiferromagnetic", "kind_of_order_is_decided_in_this_method": true, "net_moment_μB_per_formula_unit": 0.0, "formation_energy_with_spin_orbit_eV_per_atom": -1.266, "band_gap_with_spin_orbit_eV": 1.25, "dimensions_of_bonding": 3, "is_polar": false, "nearest_neighbours_Å": {"U–S": 2.63, "Na–S": 2.86, "Pb–S": 2.93}, "neighbours": {"Na1": "6 S (4 at 2.86 and 2 at 3.18 Å) [NaS₆ octahedron, uneven bonds, angles 82 to 98°]", "Na2": "6 S (2 at 2.88, 2 at 2.92 and 2 at 3.10 Å) [NaS₆ octahedron, angles 80 to 93°]", "Pb": "6 S (2 at 2.93 and 4 at 2.96 Å) [PbS₆ octahedron, angles 79 to 96°]", "U": "6 S (2 at 2.63 and 4 at 2.66 Å) [US₆ octahedron]", "S1": "1 U at 2.63 Å, 3 Na (2 at 2.92 and 1 at 3.18 Å) and 2 Pb at 2.93 Å", "S2": "1 U at 2.66 Å, 3 Na (1 at 2.86, 1 at 2.88 and 1 at 3.10 Å) and 2 Pb at 2.96 Å"}, "lowest_mixture_of_other_formulas": [{"formula": "Na3US4", "space_group": "P2/c", "share_of_atoms": 0.667, "formation_energy_eV_per_atom": -1.597, "structure_is_from": "Alexandria"}, {"formula": "PbS", "space_group": "Fm-3m", "share_of_atoms": 0.333, "formation_energy_eV_per_atom": -0.666, "structure_is_from": "the Materials Project"}], "energy_above_that_mixture_meV_per_atom": -15}, "structure": {"cell": {"a": 7.187, "b": 12.453, "c": 6.976, "beta": 110.39}, "sites": [["Na", "2a", 0, 0, 0], ["Na", "4g", 0, 0.3295, 0], ["Pb", "4h", 0, 0.1661, 0.5], ["U", "2d", 0, 0.5, 0.5], ["S", "4i", 0.2771, 0, 0.7298], ["S", "8j", 0.2298, 0.3491, 0.7359]], "relaxed_in": "r²SCAN", "before_relaxation": {"source": "a calculated one from the Alexandria database", "space_group": "C2/m", "cell": {"a": 7.219, "b": 12.508, "c": 7.021, "beta": 110.39}, "sites": [["Na", "2a", 0, 0, 0], ["Na", "4g", 0, 0.3297, 0], ["Pb", "4h", 0, 0.1662, 0.5], ["U", "2d", 0, 0.5, 0.5], ["S", "4i", 0.2777, 0, 0.7281], ["S", "8j", 0.2288, 0.3497, 0.7344]]}}, "notes_on_the_results": {"notes": ["The lowest orders that were compared lie within 1 meV per magnetic atom of each other, so in this method the crystal would order only below about 10 K, if at all, unless other pairs of spins couple more strongly.", "Through its 6 S, each Na shares edges with 6 Na, 4 Pb and 2 U, and corners with 4 Pb and 2 U. Through its 6 S, Pb shares edges with 6 Na, 3 Pb and 3 U, and corners with 6 Na. Through its 6 S, U shares edges with 6 Na and 6 Pb, and corners with 6 Na.", "The relaxed crystal is itself among the listed phases, one from Alexandria."]}, "run_times": {"relaxation_and_ground_state": ["The learned potential PET-OMat, first guess at the structure, which DFT may not use (12 atoms): 6 s on 4 vCPUs (Intel Xeon).", "r²SCAN single point, 5 runs (12 atoms): from 8 s (36 k-points, light settings) to 27 s (36 k-points, spin-polarised) on 4 vCPUs (Intel Xeon), summing to 86 s.", "r²SCAN single point, 8 runs (spin-polarised): from 10 s (24 atoms, 18 k-points, light settings) to 31 s (24 atoms, 80 k-points) on 16 vCPUs (Intel Xeon), summing to 1.9 min.", "r²SCAN relaxation (12 atoms, 36 k-points, spin-polarised, 4 steps): 31 s on 16 vCPUs (Intel Xeon).", "r²SCAN single point with band energies, 3 runs (24 atoms, spin-polarised): from 28 s (12 k-points, bands at 11 k-points) to 65 s (80 k-points, bands at 67 k-points) on 16 vCPUs (Intel Xeon), summing to 2.5 min.", "r²SCAN+SOC single point with band energies, 2 runs (24 atoms, 12 k-points): 36 s (with a search for the band edges over many further k-points) and 43 s (bands at 11 k-points) on 16 vCPUs (Intel Xeon).", "Together these used 1.8 vCPU-hours."]}}